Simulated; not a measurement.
{"formula": "CuWO4", "space_group": "P-1", "property": "the elastic constants, and the bulk, shear and Young's moduli", "method": {"name": "small strains, starting from the crystal as relaxed in rVV10", "program": "VASP 6.6.1", "run_in": "rVV10", "as_run": ["VASP strained the relaxed crystal, in rVV10."], "by_quantity": ["bulk modulus: rVV10, Hill's mean"], "in_general": "The cell is strained slightly along each independent direction, its atoms are relaxed, and the elastic constants are read from the stresses, in the ground state's own method and magnetic order. The moduli are Hill's means for a dense polycrystal at 0 K. They say how a perfect crystal gives at first, and nothing of when it yields or breaks. Our DFT code, VASP or ABINIT gives the forces and stresses, and our own scripts fit the constants to them. Outside our DFT code they also relax the atoms, and they correct VASP's stress for its cutoff."}, "notes": ["VASP strained the relaxed crystal, in rVV10."], "caution": "Some of these results are doubtful; see the notes after them.", "structure": {"cell": {"a": 4.745, "b": 4.953, "c": 5.974, "alpha": 87.71, "beta": 82.37, "gamma": 87.07}, "sites": [["Cu", "2i", 0.0042, 0.2495, 0.3414], ["W", "2i", 0.4807, 0.2541, 0.8278], ["O", "2i", 0.233, 0.905, 0.3805], ["O", "2i", 0.251, 0.4292, 0.6475], ["O", "2i", 0.2813, 0.9481, 0.9108], ["O", "2i", 0.2844, 0.43, 0.1187]], "relaxed_in": "rVV10", "starting_structure": "a measured one from the Crystallography Open Database"}, "values": {"bulk_modulus_in_GPa": 109, "shear_modulus_in_GPa": 51, "Young's_modulus_in_GPa": 133}, "notes_on_the_results": {"notes": ["Elastic constants in GPa (atoms relaxed under strains of about 1%, x along a and y in the plane of a and b): C₁₁ = 170, C₁₂ = 99.9, C₁₃ = 96.7, C₂₂ = 264, C₂₃ = 102, C₃₃ = 176, C₄₄ = 68.7, C₅₅ = 49.5, C₆₆ = 67.7, C₁₄ = −4.9, C₁₅ = −44.5, C₁₆ = −32.3, C₂₄ = −19.8, C₂₅ = −18.6, C₂₆ = −49.5, C₃₄ = −23.5, C₃₅ = −42.6, C₃₆ = −12.3, C₄₅ = 5.7, C₄₆ = 1.0, C₅₆ = −2.0.", "A polycrystal, by Hill's mean: bulk modulus 109 GPa, shear modulus 51.5 GPa, Young's modulus 133 GPa, Poisson's ratio 0.30. The crystal is so anisotropic that the mean is only a rough guide, since Reuss's and Voigt's bounds put the bulk modulus between 83.4 and 134 GPa."]}, "run_times": {"this_calculation": ["The learned potential PET-OMat, finite-difference Hessian to precondition DFT's relaxation, 13 runs (24 atoms): 10 to 11 s each on 4 vCPUs (Intel Xeon), summing to 2.2 min.", "VASP, rVV10 relaxation in a fixed cell for the elastic constants, 13 runs (24 atoms, 210 k-points, spin-polarised): from 26 min (2 steps) to 60 min (4 steps) on 32 vCPUs, summing to 9.3 h.", "Together these used 299 vCPU-hours."]}}